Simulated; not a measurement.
{"formula": "Si3N4", "space_group": "P31c", "property": "elastic stiffness", "method": {"name": "r²SCAN, from the stresses under strains of about 1% with the atoms relaxed, at 0 K", "program": "dft", "known_error": "In our tests of r²SCAN on semiconductors and insulators without moments, the bulk modulus was typically 6% from the measured one (167 crystals), and the shear modulus 4%, mostly too high (57)."}, "notes": ["The constants are the independent ones, in Voigt's notation, with x along a and y in the plane of a and b.", "The first three moduli are a polycrystal's, as Hill's means of Reuss's and Voigt's bounds, and they give the sound speeds and the Debye temperature. The hydrostatic bulk modulus is a single crystal's, in the limit of zero pressure. The minimum conductivity is Cahill's estimate of what vibrations alone would carry in the same solid fully disordered, at high temperature, and isn't the crystal's.", "An elastically stable crystal can still have unstable vibrations.", "The remaining notes are on the crystal's structure and ground state.", "The gap in r²SCAN is typically 20 to 30% too narrow, by our tests."], "values": {"bulk_modulus_GPa": 240, "shear_modulus_GPa": 145, "young_modulus_GPa": 362, "poisson_ratio": 0.25, "elastically_stable": true, "elastic_constants_GPa": {"C11": 435, "C12": 148, "C13": 129, "C33": 476, "C44": 137, "C15": -14.7}, "density_g_per_cm3": 3.19, "hydrostatic_bulk_modulus_GPa": 240, "bulk_modulus_bounds_GPa": [240, 240], "shear_modulus_bounds_GPa": [144, 146], "universal_anisotropy_index": 0.08, "bulk_over_shear_modulus": 1.65, "young_moduli_along_x_y_z_GPa": [366, 366, 419], "linear_compressibilities_along_x_y_z_per_TPa": [1.42, 1.42, 1.33], "longitudinal_sound_speed_km_per_s": 11.7, "transverse_sound_speed_km_per_s": 6.75, "mean_sound_speed_km_per_s": 7.49, "debye_temperature_K": 1020, "minimum_lattice_thermal_conductivity_W_per_m_K": 2.9}, "measured": ["The measured bulk modulus is 228.5 GPa, at 295 K, by x-ray diffraction under pressure (Kruger et al., Physical Review B, 1997).", "Crystals usually soften as they warm, so a modulus that is measured at room temperature tends to lie below the true one at 0 K.", "Measured on Si3N4 (phase not stated): Debye temperature 1248 K.", "Measured: Poisson's ratio 0.24 (α, hexagonal, ceramic).", "Measured: Poisson's ratio 0.26 (α).", "Measured: Young's modulus 310 GPa (α, ceramic).", "Measured: bulk modulus 248 GPa (α, polycrystal).", "Measured: density 3.18 g/cm³ (α, x-ray diffraction).", "Measured: density 3.2 g/cm³ (α, 300 K).", "Measured on Si3N4 (phase not stated): longitudinal speed of sound 11 km/s.", "Measured on Si3N4 (phase not stated): longitudinal speed of sound 11 km/s (ceramic, 298 K, hot-pressed).", "Measured on Si3N4 (phase not stated): longitudinal speed of sound 10607 m/s, or 10.607 km/s (ceramic).", "Measured on Si3N4 (phase not stated): shear modulus 123 GPa (isotropic average).", "Measured on Si3N4 (phase not stated): shear modulus 121 GPa (ceramic, 298 K, extrapolated to zero porosity).", "Measured on Si3N4 (P63/m): shear modulus 121 GPa (ceramic, hot-pressed NC-132, with sintering additive, uncorroded).", "Measured on Si3N4 (amorphous): transverse speed of sound 6.2 km/s (298 K).", "Measured on Si3N4 (phase not stated): transverse speed of sound 6.25 km/s (approximate).", "Measured on Si3N4 (phase not stated): transverse speed of sound 6.1 km/s (ceramic, 298 K, hot-pressed)."], "structure": {"cell": {"a": 7.752, "c": 5.619}, "sites": [["Si", "6c", 0.082, 0.5125, 0], ["Si", "6c", 0.0863, 0.8328, 0.2922], ["N", "2a", 0, 0, 0.2928], ["N", "2b", "1/3", "2/3", 0.9445], ["N", "6c", 0.0034, 0.6852, 0.0386], ["N", "6c", 0.0455, 0.3902, 0.2727]], "relaxed_in": "r²SCAN", "starting_structure": "a calculated one from the Materials Project"}, "ground_state": {"method": "r²SCAN", "program": "dft", "energy_above_hull_meV_per_atom": 0, "magnetic_order": "none"}, "run_times": {"this_property": ["r²SCAN relaxation in a fixed cell for the elastic constants, 5 runs (28 atoms, 80 k-points): from 7 s (1 step) to 68 s (4 steps) on 16 vCPUs, summing to 3.1 min."]}}